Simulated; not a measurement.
{"formula": "Na", "space_group": "Im-3m", "property": "a first look at the mean thermal expansion and, from orthorhombic up, each axis's", "method": {"name": "quasi-harmonic phonons in a learned potential, starting from the crystal as relaxed in r²SCAN", "program": "the learned potential PET-OMAD", "settings": {"potential": "PET-OMAD"}, "run_in": "PET-OMAD", "by_quantity": ["bulk modulus: PET-OMAD, Reuss's bound at 300 K, on a structure that the potential relaxed and DFT didn't", "Grüneisen parameter, linear thermal expansion: PET-OMAD, quasi-harmonic to first order, on a structure that the potential relaxed and DFT didn't, at 300 K", "heat capacity: PET-OMAD, quasi-harmonic to first order, at constant pressure, on a structure that the potential relaxed and DFT didn't, at 300 K"], "in_general": "The potential, not DFT, relaxes the crystal, whose phonons are calculated with it pulled and pushed. Grüneisen's relation gives the expansion, at the volume of 0 K. A potential's phonons can change erratically with strain. Which axis expands most is often wrong. The potential gives the forces and stresses. Our own scripts relax the crystal and take its compliance and force constants by finite differences, phonopy interpolates those, and the scripts sum over the modes.", "caveats": ["This first-order formula was chosen here over the full quasi-harmonic one because it matched measured expansions better, and this crystal may have been among those compared."]}, "values": {"mean_linear_thermal_expansion_at_300_K_by_a_learned_potential_in_10⁻⁶/K": 61.7, "mean_linear_thermal_expansion_from_300_to_1000_K_by_a_learned_potential_in_10⁻⁶/K": null, "mean_Grüneisen_parameter_at_300_K_by_a_learned_potential": 1.29, "thermal_pressure_coefficient_at_300_K_by_a_learned_potential_in_MPa/K": 1.44, "Reuss_bulk_modulus_at_300_K_by_a_learned_potential_in_GPa": "6.7 (and 8.0 at 0 K without vibrations)", "heat_capacity_at_constant_pressure_at_300_K_by_a_learned_potential_in_J/(K·mol_of_atoms)": 26.3, "thermal_expansion_along_a_at_300_K_by_a_learned_potential_in_10⁻⁶/K": 61.7, "thermal_expansion_along_b_at_300_K_by_a_learned_potential_in_10⁻⁶/K": 61.7, "thermal_expansion_along_c_at_300_K_by_a_learned_potential_in_10⁻⁶/K": 61.7}, "structure": {"cell": {"a": 4.224}, "sites": [["Na", "2a", 0, 0, 0]], "relaxed_in": "r²SCAN", "starting_structure": "a measured one from the Crystallography Open Database"}, "notes_on_the_results": {"notes": ["Thermal expansion, quasi-harmonic to first order, in the learned potential PET-OMAD, which learned PBEsol. The potential itself relaxed the crystal, to 36.44 Å³ per atom, and every value here is for that structure, which DFT didn't relax. The phonons are on a dense mesh, with the crystal pulled and pushed a little. It leaves out electrons, spins, defects, melting and other changes of phase, and any anharmonicity beyond the modes' shift with strain.", "At 300 K the mean linear coefficient is 61.7 × 10⁻⁶/K. The mean coefficient is 54.8 at 100 K and 60.5 at 200 K. By 400 K its mean length has changed by over 1.7%, beyond which this first-order theory isn't trusted. At face value, and if the crystal stays solid, it gives an average of 62.3 from 300 to 1000 K, which isn't counted as a result. The modes and the stiffness are kept as at 0 K, so a real crystal's coefficient usually rises further when hot.", "At 300 K the coefficient is the mean Grüneisen parameter, 1.29, times the heat capacity, 1.11 J/(K cm³), over three times the bulk modulus, 7.8 GPa by Reuss's bound, all at the volume that zero-point motion gives at 0 K. The first two multiply to the thermal pressure coefficient, by which the pressure rises at fixed volume: 1.44 MPa/K.", "The lowest third of the modes, at 47 cm⁻¹ on average, have a Grüneisen parameter of 1.43, and add 23.1 × 10⁻⁶/K to the mean coefficient. For the middle third (90 cm⁻¹) those are 1.12 and 17.9, and for the highest (119 cm⁻¹) 1.31 and 20.7.", "Zero-point motion changes the static crystal's volume by +1.11%, and warming to 300 K by a further +4.71%. That takes the bulk modulus from the static crystal's 8.0 GPa to 6.7. The heat capacity at 300 K is 24.6 J/(K·mol of atoms) at constant volume, and 26.3 at constant pressure."]}, "run_times": {"this_calculation": ["The learned potential PET-OMAD, relaxation (1 atom): 12 s on 4 vCPUs (Intel Xeon).", "The learned potential PET-OMAD, relaxation, and quasi-harmonic phonons in supercells (1-atom unit cell): 22 s on 4 vCPUs (Intel Xeon).", "Together these used 2.3 vCPU-minutes."]}}